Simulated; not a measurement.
{"material": "amorphous SiO₂/largely crystalline HfO₂ with an oxide layer of 75% Y and 25% Ga", "family": "dipole layers between amorphous silica and largely crystalline hafnia", "design": {"dopant": "Ga", "codopant": "Y", "share": 75}, "added_cations_1e14_per_cm2": {"Ga": 1.81, "Y": 5.44}, "method": "Learned potentials made this structure. NEP89 quenched the two films, and PET-MAD relaxed them, and then, with every mass set to 25 u, melted the middle of the stack at 5000 K, held it at 3200 K for 4.5 ps, cooled it to 1400 K in 9 ps and then to 100 K, and relaxed it. r²SCAN at 500 eV (PAW, Γ point, dipole correction) then relaxed it for up to 12 steps, towards 0.12 eV/Å. Atoms tagged 0 stayed where the potentials put them, and those tagged 2 moved as one body. The undoped stacks' and crystalline oxides' values were calculated beforehand in the DFT code, with the same PAW files. A threshold shift is the vacuum step of a blank, which is the same stack with a layer of HfO₂, less this stack's.", "check_against_measurements": "This method missed its check: for six elements, differences between mean shifts were 0.32 V off, where 0.25 was allowed and predicting no change gives 0.44. That supports a large change's direction, and not its size. The other quantities are unchecked. No measured shift was compared for Ga. Measured with Y alone, in other stacks: −0.14 V for 0.1 nm of its oxide, and −0.22 V for 0.7 nm (Zheng et al., IEEE Transactions on Electron Devices, 2022).", "limits": "There is no silicon channel, gate metal or fixed charge, and the layer was put at the interface by hand. The potentials have no explicit long-range electrostatics. PET-MAD's energies favour large dipoles more than r²SCAN's do, so it probably exaggerates differences between layers. The slab's free faces can set its gap. The melt's height is fixed by an assumed volume for each oxide, which the added thickness mostly repeats.", "note": "This is one small glass. Its step scatters from glass to glass by 0.6 to 1.2 V, depending on the layer, so only the mean of many is a prediction. A state's shares are as the DFT code divides it among the atoms, and another division would give other shares.", "zero_of_the_shifts": "The blank only adds HfO₂ to HfO₂, which should shift nothing, yet its vacuum step lies 0.26 ± 0.05 V from that of the stack with no layer, for an unknown cause. So the zero of these shifts is unsure by about that much, and those from the blank were mostly more negative than the measured ones. This layer's mean shift is negative from the blank and positive from the stack with no layer, so the calculation doesn't show which way it moves a threshold.", "threshold_shift_of_all_cells_V": {"mean": -0.229, "standard_error": 0.067, "cells": 128, "mean_from_the_stack_with_no_layer": 0.036}, "r2SCAN": {"vacuum_step_hafnia_less_silica_eV": -2.607, "slab_gap_eV": 3.37, "highest_filled_state_shares": {"O": 0.91, "Si": 0.01, "Hf": 0.0, "Ga": 0.0, "Y": 0.08}, "lowest_empty_state_shares": {"O": 0.4, "Si": 0.0, "Hf": 0.6, "Ga": 0.0, "Y": 0.0}, "threshold_shift_V": 1.048, "largest_force_left_eV_per_angstrom": 0.077, "dopants": {"Ga": {"effective_coordination_number": 4.26, "oxygen_bond_angstrom": 1.871, "share_of_its_oxygens_on_Si": 0.25, "share_of_its_oxygens_on_Hf": 0.62}, "Y": {"effective_coordination_number": 4.7, "oxygen_bond_angstrom": 2.232, "share_of_its_oxygens_on_Si": 0.48, "share_of_its_oxygens_on_Hf": 0.48}}, "Si_O_Si_bridges": 42, "oxygens_on_one_Si": 12, "O_O_bonds": 0}, "structure_from_the_learned_potentials": {"cell_angstrom": [10.5, 10.5, 29.0], "elements": "O O Si O O O O Si Si O O Si O O O Si O O Si Si Si O O Si O O O Si O O Si Si O O O O O Si Si O O O Si Si O O Si O O Si O O O O O O O O O Si O Si Si O O O O Si Si O O Si O Hf O Hf O Hf Hf O O Hf Hf O O O O Hf O O O O O O O Hf O Hf O Hf O Hf O O Hf O O Hf O O O Hf O Hf O O O O O Hf O O O Hf O O O O Hf Hf O Hf Hf Hf O O O Hf O O O O O Hf Ga Y Y O O O O O O O O Ga Y O O Y O Y Y O", "tags": "01110100010100111001001000001100110001001010111011101010000110101111011111221112112122221122211211111212211122222222111112111212122112122221122211111111111111111111", "positions_angstrom": [[2.293, 9.936, 7.251], [6.612, 0.068, 10.814], [6.731, 4.179, 12.129], [2.703, 6.122, 10.263], [10.026, 10.475, 7.456], [6.718, 7.99, 13.596], [7.614, 9.796, 6.147], [3.198, 8.731, 6.656], [0.568, 2.601, 8.724], [2.281, 2.111, 13.621], [9.346, 1.275, 5.359], [2.482, 0.531, 13.23], [1.461, 1.271, 8.732], [9.196, 4.045, 5.49], [5.521, 3.598, 12.998], [6.421, 6.161, 9.848], [10.469, 1.747, 14.846], [6.15, 9.936, 8.303], [1.002, 10.329, 8.15], [9.466, 3.432, 11.274], [3.392, 6.002, 7.533], [3.493, 7.612, 7.809], [9.292, 7.827, 11.891], [0.441, 7.893, 5.856], [5.853, 1.203, 6.341], [0.282, 7.858, 7.498], [1.754, 5.787, 7.599], [6.083, 5.442, 6.798], [9.573, 5.053, 11.282], [4.121, 0.135, 9.74], [0.398, 6.431, 8.308], [9.341, 2.633, 6.28], [6.317, 4.748, 10.638], [3.347, 3.78, 11.139], [2.081, 8.043, 5.584], [0.166, 2.857, 7.182], [4.703, 9.292, 6.175], [2.868, 4.52, 9.824], [6.062, 10.117, 6.686], [10.09, 9.16, 5.275], [1.232, 4.209, 14.333], [6.029, 2.026, 8.802], [3.749, 7.027, 11.115], [9.2, 10.286, 6.051], [1.481, 9.528, 9.551], [1.51, 3.817, 9.275], [2.817, 9.936, 10.432], [9.614, 5.577, 7.712], [3.218, 8.564, 11.266], [0.747, 2.782, 13.819], [9.829, 2.702, 9.837], [6.267, 6.156, 8.241], [7.959, 3.121, 11.822], [4.55, 5.86, 6.331], [2.392, 0.437, 11.643], [10.116, 6.56, 5.344], [7.469, 5.895, 6.025], [5.995, 3.833, 6.802], [8.076, 2.392, 7.259], [5.751, 0.472, 9.514], [3.77, 10.423, 13.977], [9.087, 5.544, 6.136], [10.331, 0.06, 14.657], [3.85, 4.76, 8.502], [7.887, 6.792, 10.098], [7.301, 5.465, 12.979], [5.237, 7.107, 10.459], [9.339, 6.619, 10.851], [6.465, 2.39, 7.284], [0.001, 2.824, 12.392], [0.106, 6.784, 9.823], [7.28, 6.592, 14.132], [1.073, 7.385, 17.768], [8.218, 0.857, 19.624], [4.672, 0.537, 21.716], [8.164, 1.799, 23.294], [1.217, 9.884, 18.198], [1.146, 6.112, 19.514], [2.914, 3.332, 18.507], [6.41, 2.95, 23.723], [3.052, 4.624, 20.06], [6.442, 8.709, 18.248], [9.91, 4.384, 22.192], [9.929, 1.935, 19.834], [4.671, 5.787, 21.71], [9.917, 0.508, 23.669], [1.161, 0.542, 21.711], [4.666, 7.046, 23.292], [4.326, 1.96, 17.855], [2.945, 7.109, 19.582], [9.92, 8.2, 23.722], [8.167, 8.515, 21.908], [4.669, 8.514, 21.903], [4.636, 9.831, 18.215], [6.435, 9.92, 20.02], [4.665, 1.799, 23.295], [6.388, 1.901, 19.476], [4.773, 5.952, 19.586], [6.29, 1.939, 16.166], [6.324, 3.041, 17.81], [9.886, 7.202, 19.667], [1.162, 1.799, 23.293], [10.02, 9.945, 16.142], [1.161, 3.266, 21.902], [1.163, 7.05, 23.288], [2.926, 9.895, 20.052], [8.204, 9.956, 18.133], [10.051, 3.4, 18.213], [6.421, 0.508, 23.666], [4.664, 3.261, 21.9], [2.914, 5.757, 23.654], [9.917, 9.636, 22.195], [8.16, 5.792, 21.711], [2.913, 4.38, 22.189], [8.162, 3.265, 21.904], [1.156, 5.79, 21.708], [4.654, 4.571, 17.841], [1.431, 4.731, 18.045], [8.188, 7.367, 17.781], [9.98, 8.731, 18.225], [6.412, 5.963, 15.52], [2.914, 8.197, 23.72], [2.902, 1.942, 19.975], [4.606, 0.737, 19.653], [9.849, 4.649, 19.84], [6.415, 5.757, 23.668], [6.36, 4.682, 20.112], [6.414, 8.198, 23.725], [2.848, 8.644, 18.171], [6.42, 9.632, 22.197], [8.172, 0.541, 21.713], [1.162, 0.794, 19.638], [8.053, 5.998, 19.57], [6.413, 4.384, 22.194], [6.371, 9.555, 16.324], [9.912, 2.951, 23.722], [2.914, 0.507, 23.662], [8.166, 7.047, 23.296], [2.913, 2.948, 23.72], [6.443, 7.225, 19.769], [9.912, 9.89, 19.999], [1.166, 8.516, 21.898], [9.911, 5.758, 23.664], [2.917, 9.632, 22.195], [8.201, 5.858, 16.515], [3.527, 4.293, 13.163], [7.973, 0.48, 16.094], [9.704, 4.737, 16.73], [4.879, 7.223, 17.807], [1.156, 7.421, 14.511], [8.716, 6.607, 14.928], [8.87, 10.417, 13.928], [3.36, 5.888, 15.369], [3.769, 6.46, 12.641], [8.375, 2.178, 17.822], [4.794, 5.97, 16.42], [7.782, 9.299, 12.247], [3.241, 8.947, 16.252], [1.224, 2.221, 18.032], [0.987, 5.85, 15.768], [7.459, 4.811, 17.919], [4.585, 0.243, 16.064], [3.016, 8.028, 14.185], [1.196, 10.183, 13.856]]}, "structure_after_r2SCAN": {"cell_angstrom": [10.5, 10.5, 29.0], "elements": "O O Si O O O O Si Si O O Si O O O Si O O Si Si Si O O Si O O O Si O O Si Si O O O O O Si Si O O O Si Si O O Si O O Si O O O O O O O O O Si O Si Si O O O O Si Si O O Si O Hf O Hf O Hf Hf O O Hf Hf O O O O Hf O O O O O O O Hf O Hf O Hf O Hf O O Hf O O Hf O O O Hf O Hf O O O O O Hf O O O Hf O O O O Hf Hf O Hf Hf Hf O O O Hf O O O O O Hf Ga Y Y O O O O O O O O Ga Y O O Y O Y Y O", "tags": "01110100010100111001001000001100110001001010111011101010000110101111011111221112112122221122211211111212211122222222111112111212122112122221122211111111111111111111", "positions_angstrom": [[2.293, 9.936, 7.251], [6.592, 0.123, 10.784], [6.711, 4.194, 12.052], [2.728, 6.153, 10.219], [10.026, 10.475, 7.456], [6.695, 8.075, 13.317], [7.614, 9.796, 6.147], [3.198, 8.731, 6.656], [0.568, 2.601, 8.724], [2.319, 2.162, 13.529], [9.346, 1.275, 5.359], [2.568, 0.628, 13.042], [1.461, 1.271, 8.732], [9.196, 4.045, 5.49], [5.53, 3.655, 12.987], [6.438, 6.169, 9.828], [10.533, 1.69, 14.759], [6.15, 9.936, 8.303], [1.002, 10.329, 8.15], [9.452, 3.412, 11.239], [3.392, 6.002, 7.533], [3.493, 7.612, 7.809], [9.334, 7.796, 11.874], [0.441, 7.893, 5.856], [5.853, 1.203, 6.341], [0.282, 7.858, 7.498], [1.754, 5.787, 7.599], [6.083, 5.442, 6.798], [9.619, 5.02, 11.273], [4.11, 0.133, 9.663], [0.398, 6.431, 8.308], [9.341, 2.633, 6.28], [6.255, 4.74, 10.572], [3.327, 3.809, 11.13], [2.081, 8.043, 5.584], [0.166, 2.857, 7.182], [4.703, 9.292, 6.175], [2.856, 4.535, 9.806], [6.062, 10.117, 6.686], [10.09, 9.16, 5.275], [1.225, 4.208, 14.27], [6.029, 2.026, 8.802], [3.794, 7.072, 11.02], [9.2, 10.286, 6.051], [1.453, 9.503, 9.531], [1.49, 3.828, 9.282], [2.808, 9.955, 10.348], [9.614, 5.577, 7.712], [3.228, 8.605, 11.23], [0.772, 2.778, 13.746], [9.814, 2.668, 9.818], [6.267, 6.156, 8.241], [7.935, 3.127, 11.773], [4.55, 5.86, 6.331], [2.352, 0.532, 11.476], [10.116, 6.56, 5.344], [7.469, 5.895, 6.025], [5.995, 3.833, 6.802], [8.076, 2.392, 7.259], [5.735, 0.492, 9.48], [3.912, 10.544, 13.676], [9.087, 5.544, 6.136], [10.44, 0.005, 14.436], [3.85, 4.76, 8.502], [7.918, 6.754, 10.097], [7.329, 5.516, 12.796], [5.277, 7.175, 10.382], [9.371, 6.582, 10.848], [6.465, 2.39, 7.284], [-0.027, 2.776, 12.357], [0.134, 6.764, 9.827], [7.312, 6.711, 13.867], [1.182, 7.555, 17.436], [8.324, 1.053, 19.268], [4.778, 0.73, 21.354], [8.27, 1.992, 22.933], [1.335, 10.068, 17.839], [1.241, 6.296, 19.17], [3.015, 3.507, 18.159], [6.516, 3.143, 23.362], [3.157, 4.798, 19.712], [6.558, 8.898, 17.895], [10.016, 4.578, 21.83], [10.046, 2.118, 19.488], [4.778, 5.98, 21.348], [10.023, 0.702, 23.307], [1.267, 0.736, 21.349], [4.772, 7.24, 22.93], [4.437, 2.144, 17.503], [3.05, 7.281, 19.242], [10.026, 8.393, 23.36], [8.274, 8.708, 21.546], [4.775, 8.707, 21.541], [4.747, 10.014, 17.859], [6.543, 10.106, 19.666], [4.771, 1.992, 22.933], [6.487, 2.086, 19.131], [4.883, 6.134, 19.239], [6.408, 2.103, 15.837], [6.425, 3.222, 17.465], [9.984, 7.37, 19.322], [1.268, 1.993, 22.931], [10.086, 9.845, 15.881], [1.267, 3.46, 21.54], [1.27, 7.243, 22.926], [3.036, 10.076, 19.694], [8.307, 10.168, 17.787], [10.173, 3.575, 17.896], [6.527, 0.702, 23.304], [4.77, 3.454, 21.538], [3.02, 5.95, 23.292], [10.023, 9.83, 21.833], [8.266, 5.986, 21.349], [3.019, 4.573, 21.827], [8.268, 3.459, 21.542], [1.262, 5.983, 21.346], [4.747, 4.744, 17.517], [1.509, 4.893, 17.729], [8.278, 7.557, 17.451], [10.084, 8.92, 17.857], [6.456, 6.118, 15.251], [3.02, 8.39, 23.358], [3.015, 2.123, 19.624], [4.717, 0.923, 19.288], [9.945, 4.823, 19.519], [6.521, 5.95, 23.306], [6.456, 4.862, 19.773], [6.52, 8.392, 23.363], [2.96, 8.806, 17.827], [6.526, 9.826, 21.835], [8.278, 0.735, 21.351], [1.276, 0.969, 19.274], [8.159, 6.192, 19.221], [6.519, 4.577, 21.832], [6.514, 9.746, 15.982], [10.018, 3.144, 23.36], [3.02, 0.701, 23.3], [8.272, 7.24, 22.934], [3.019, 3.142, 23.358], [6.546, 7.411, 19.426], [10.023, 10.081, 19.643], [1.273, 8.71, 21.536], [10.017, 5.952, 23.302], [3.024, 9.826, 21.833], [8.265, 6.034, 16.21], [3.54, 4.389, 13.122], [8.102, 0.703, 15.747], [9.759, 4.916, 16.455], [4.97, 7.414, 17.475], [1.221, 7.511, 14.16], [8.757, 6.778, 14.63], [9.004, 10.443, 13.67], [3.372, 5.962, 15.147], [3.869, 6.506, 12.536], [8.474, 2.38, 17.494], [4.844, 6.134, 16.122], [7.856, 9.337, 12.035], [3.363, 9.083, 15.916], [1.337, 2.384, 17.683], [1.028, 6.014, 15.492], [7.503, 5.016, 17.598], [4.721, 0.398, 15.721], [3.069, 8.171, 13.872], [1.356, 10.207, 13.713]]}, "run_times": ["melt and quench of 2 cells with the learned potential PET-MAD, 64 runs (164 atoms): 2,831 to 5,038 s each on 4 vCPUs (AMD EPYC, Intel Xeon).", "r²SCAN relaxation, 128 runs (164 atoms): 103 to 878 s each on 16 vCPUs (AMD EPYC, Intel Xeon).", "HSE06 single point, 4 runs (164 atoms): 434 to 702 s each on 16 vCPUs (AMD EPYC, Intel Xeon)."]}